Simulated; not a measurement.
{"formula": "V2Fe2Co", "space_group": "Cmcm", "property": "electric field gradients and quadrupole couplings", "method": {"name": "r²SCAN", "program": "dft", "known_error": "In our tests on 74 crystals, none a known magnet or with a U, 83 quadrupole couplings lay typically 10% from the measured ones, but small ones can be far off, and in four salts with nearly degenerate d orbitals Fe's Mössbauer splittings were mostly 1.6 to 3 times too large."}, "notes": ["The gradients are for atoms at rest. Vzz is the tensor's principal value of largest size. A coupling is the size of eQVzz/h, for the isotope's tabulated quadrupole moment Q (Stone, IAEA, INDC(NDS)-0833, 2021). A site's number counts its element's sites in the structure's order.", "The gradients are those of the magnetic state, whose order, uneven filling of the orbitals or slight distortion can give a site a gradient or an asymmetry that the structure's symmetry forbids. Where it makes a site's atoms differ, the largest is given. An NQR line leaves out the hyperfine field of that order, which would split it.", "The remaining notes are on the crystal's structure and ground state.", "r²SCAN puts the magnetic metals Cr, Fe and Co too low in energy beside many of their compounds, so one that has been made can seem unstable, most of all where that element is among its competing phases.", "r²SCAN can give a metal moments that are too large, or that the real one lacks, and can choose the wrong order."], "caution": "Some of these results are doubtful; see the notes after them.", "structure": {"cell": {"a": 2.904, "b": 20.377, "c": 4.076}, "sites": [["V", "4c", 0, 0.0497, 0.25], ["V", "4c", 0, 0.8478, 0.25], ["Fe", "4c", 0, 0.2491, 0.25], ["Fe", "4c", 0, 0.4478, 0.25], ["Co", "4c", 0, 0.6507, 0.25]], "relaxed_in": "r²SCAN", "starting_structure": "a calculated one from the Alexandria database"}, "values": {"sites": {"V1": {"Vzz_1e21_V_per_m2": -0.11, "asymmetry": 0.87, "Vzz_axis": "along b", "isotope": "51V", "quadrupole_coupling_size_MHz": 0.144, "highest_NQR_line_MHz": 0.028}, "V2": {"Vzz_1e21_V_per_m2": 1.17, "asymmetry": 0.25, "Vzz_axis": "along c", "isotope": "51V", "quadrupole_coupling_size_MHz": 1.47, "highest_NQR_line_MHz": 0.314}, "Fe1": {"Vzz_1e21_V_per_m2": 2.09, "asymmetry": 0.33}, "Fe2": {"Vzz_1e21_V_per_m2": -0.04, "asymmetry": 0.34}, "Co": {"Vzz_1e21_V_per_m2": -1.21, "asymmetry": 0.55, "isotope": "59Co", "quadrupole_coupling_size_MHz": 12.3, "highest_NQR_line_MHz": 2.55}}}, "ground_state": {"method": "r²SCAN", "program": "dft", "energy_above_hull_meV_per_atom": 103, "magnetic_order": "ferrimagnetic"}, "notes_on_the_results": {"notes": ["By Löwdin's projections, V1's d orbitals hold 3.99 electrons, and dxy + dx²−y² − (dxz + dyz)/2 − dz² is −0.01, with z along the axis of Vzz; V2's d orbitals hold 4.00 electrons, and dxy + dx²−y² − (dxz + dyz)/2 − dz² is +0.08, with z along the axis of Vzz. These counts move charge from anions to cations, so they compare only between sites with like neighbours, and to about 0.03 electron. A positive imbalance makes Vzz more positive, but uneven p orbitals, which aren't counted, often outweigh it.", "At Fe1, Fe2 and Co, a coarser mesh of k-points may change the gradient by up to a quarter, or by 0.04 × 10²¹ V/m² where it is small.", "Where the asymmetry is near 1, Vzz's sign and axis say little."]}, "run_times": {"this_property": ["r²SCAN single point with electric field gradients, 2 runs (10 atoms, spin-polarised): 2.1 min (1,980 k-points) and 2.6 min (3,600 k-points) on 16 vCPUs.", "r²SCAN single point (10 atoms, 800 k-points, spin-polarised): 62 s on 16 vCPUs (AMD EPYC).", "Together these used 93 vCPU-minutes."]}}